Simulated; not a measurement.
{"material": "amorphous Si₆₈Li₃₂ oxide", "family": "silicate glasses and oxynitrides", "design": {"base": "Si", "second": "Li", "second_percent": 32, "third": null, "third_percent": 0, "fourth": null, "fourth_percent": 0, "nitrogen": 0}, "nominal_atomic_percent": {"Li": 12.7, "O": 60.32, "Si": 26.98}, "method": "One cell of this glass, which learned potentials quenched from the melt and DFT then relaxed. One cell's values scatter about the glass's. Springs kept the hot anions from pairing. So fast a quench leaves more disorder than a real glass has, and the composition may really crystallise or unmix. VASP then calculated the cells in r²SCAN+rVV10 at one k-point, without spin. A cell counts as relaxed if no force is over 0.15 eV/Å. A learned potential proposes how the ions follow a strain or a field, and directions in which it slides are pinned. That can leave one cell's modulus a fifth too high. The moduli are Voigt's averages, an upper bound. Neighbours are counted within 1.32 times the cation's usual distance to its three nearest anions, and their means are over the cations. The mean bond length averages each kind of bond's median. The formation energy is from the elements' crystals and molecules, whose runs had their own cutoff and k-meshes, with no correction. The electrons' responses are plain r²SCAN's. The spectrum is of independent electrons on a finer mesh, with the empty bands raised by HSE06's shift. Tauc's line is fitted where α is 30,000 to 200,000 per cm, and no gap is given where it ends well below the cells' lowest transitions. The index is at 633 nm, from ε∞ in a finite field, with that spectrum's dispersion.", "check_against_measurements": {"summary": "Against measurements on dense films and bulk glasses of oxides and oxynitrides, this method's mean error, and its root-mean-square error in a change, were: density 1% low and 5% (45 cases); Young's modulus 18% low and 21% (29 cases); index 1% high and 3% (34 cases); dielectric constant κ 3% low and 37% (76 cases); Tauc gap 13% low and 23% (31 cases, and 1 with no value). Over amorphous materials of all sorts, they were 1% high and 2% for 50 bond lengths, and 1% high and 13% for 53 coordination numbers. No formation energy or thermal conductivity was compared.", "properties": {"density": {"bar": "met", "least_change_taken_as_resolved": "12%"}, "Young's modulus": {"bar": "missed, with an error in a change of 21% (23% among films), against a bar of 11% and 64% for predicting no change", "least_change_taken_as_resolved": "26%"}, "refractive index": {"bar": "missed, with an error in a change of 4.1% among films, against a bar of 3.5% and 19% for predicting no change", "least_change_taken_as_resolved": "7%"}, "dielectric constant κ": {"bar": "missed, with an error in a change of 37% (45% among films), against a bar of 15% and 90% for predicting no change", "least_change_taken_as_resolved": "57%"}, "Tauc gap": {"bar": "missed, with an error in a change of 23%, against a bar of 9% and 39% for predicting no change", "least_change_taken_as_resolved": "26%"}, "mean bond length": {"bar": "missed, with an error in a change of 2.7% among films, against a bar of 2% and 22% for predicting no change", "least_change_taken_as_resolved": "4%"}, "mean coordination number": {"bar": "missed, with an error in a change of 13% (15% among films), against a bar of 10% and 69% for predicting no change", "least_change_taken_as_resolved": "17%"}}}, "atoms_in_the_cell": {"Li": 12, "O": 58, "Si": 26}, "density_g_per_cm3": 2.413, "youngs_modulus_gpa": 74.483, "mean_coordination": 3.947, "mean_bond_length_angstrom": 1.729, "formation_energy_ev_per_atom": -2.865, "static_dielectric_constant": 5.791, "refractive_index": 1.532, "tauc_gap_ev": 6.704, "bulk_modulus_gpa": 44.367, "shear_modulus_gpa": 30.521, "electronic_dielectric_constant": 2.32, "hse06_gap_between_levels_at_gamma_ev": 6.02, "failures": [], "structure_from_the_learned_potential": {"cubic_cell_side_angstrom": 10.645, "positions_angstrom": {"Li": [[2.071, 5.54, 1.2], [2.26, 3.807, 9.304], [5.112, 5.532, 8.618], [7.274, 0.31, 3.143], [2.988, 8.898, 6.154], [2.348, 2.892, 1.193], [7.096, 3.301, 9.485], [5.0, 0.852, 0.705], [3.656, 3.262, 7.272], [0.149, 4.59, 0.052], [5.08, 9.996, 3.638], [2.252, 8.541, 9.33]], "O": [[0.51, 6.26, 4.595], [6.836, 0.603, 5.033], [10.562, 8.732, 1.056], [6.404, 6.763, 3.006], [0.61, 0.818, 1.083], [4.559, 8.441, 2.189], [9.171, 10.511, 2.438], [2.837, 6.873, 5.706], [9.193, 7.177, 7.484], [2.159, 10.378, 9.819], [6.793, 1.235, 9.22], [0.319, 2.238, 7.092], [2.447, 7.14, 3.08], [6.869, 7.31, 8.777], [7.985, 9.545, 9.769], [9.543, 4.735, 5.955], [8.894, 7.16, 10.411], [3.369, 9.404, 4.282], [3.214, 7.83, 8.006], [3.243, 1.248, 0.867], [0.706, 3.011, 4.058], [4.5, 0.108, 8.694], [0.258, 8.299, 9.113], [2.516, 2.37, 5.709], [6.705, 10.24, 7.24], [0.78, 6.352, 0.146], [7.0, 8.075, 6.291], [2.292, 9.518, 1.756], [6.994, 9.078, 4.152], [6.476, 7.96, 0.608], [2.954, 2.247, 8.677], [4.755, 5.98, 1.155], [0.006, 8.964, 3.858], [8.929, 9.848, 5.749], [9.488, 2.417, 2.342], [9.391, 0.96, 8.607], [5.489, 0.894, 2.544], [3.456, 5.104, 7.718], [5.49, 1.907, 6.936], [7.531, 3.092, 5.805], [8.589, 1.175, 0.358], [0.872, 4.058, 1.694], [0.642, 0.381, 5.287], [9.467, 4.75, 3.299], [2.249, 0.224, 7.259], [0.223, 3.144, 9.593], [5.415, 2.751, 4.382], [1.07, 6.322, 7.552], [5.712, 4.337, 9.941], [0.493, 8.666, 6.465], [3.205, 2.463, 3.157], [8.71, 3.434, 8.107], [7.254, 5.437, 7.075], [8.497, 6.738, 4.69], [8.624, 7.965, 2.48], [3.157, 4.261, 0.256], [2.673, 4.736, 4.287], [5.226, 3.399, 1.743]], "Si": [[1.418, 1.317, 6.362], [9.73, 1.09, 1.499], [2.118, 6.255, 4.414], [2.104, 0.172, 0.789], [9.684, 5.632, 4.62], [7.591, 7.031, 7.338], [4.712, 4.429, 0.539], [6.326, 2.07, 5.511], [7.296, 9.685, 5.764], [7.556, 7.996, 10.075], [8.255, 4.183, 6.733], [10.475, 7.562, 10.548], [3.084, 8.669, 2.912], [2.295, 3.164, 4.291], [4.838, 2.325, 2.894], [8.225, 0.48, 9.599], [0.094, 7.6, 7.636], [2.944, 0.685, 8.695], [2.728, 6.471, 7.339], [5.531, 7.239, 1.713], [10.471, 9.637, 5.342], [7.589, 7.612, 3.669], [5.824, 0.691, 7.992], [9.833, 9.013, 2.461], [10.076, 2.472, 8.427], [10.499, 3.598, 2.793]]}}, "structure_relaxed_by_dft": {"cubic_cell_side_angstrom": 10.621, "positions_angstrom": {"Li": [[2.095, 5.542, 1.211], [2.265, 3.833, 9.245], [5.131, 5.513, 8.577], [7.268, 0.317, 3.122], [2.96, 8.899, 6.173], [2.319, 2.88, 1.161], [7.101, 3.28, 9.498], [5.013, 0.803, 0.682], [3.672, 3.247, 7.239], [0.156, 4.594, 0.052], [5.085, 9.984, 3.659], [2.254, 8.485, 9.376]], "O": [[0.52, 6.243, 4.594], [6.791, 0.592, 5.021], [10.531, 8.731, 1.037], [6.384, 6.726, 3.008], [0.625, 0.84, 1.108], [4.555, 8.436, 2.207], [9.146, 10.49, 2.436], [2.846, 6.862, 5.704], [9.164, 7.167, 7.457], [2.127, 10.353, 9.797], [6.775, 1.222, 9.213], [0.328, 2.246, 7.073], [2.447, 7.135, 3.08], [6.845, 7.28, 8.762], [7.979, 9.507, 9.748], [9.528, 4.719, 5.951], [8.878, 7.121, 10.392], [3.349, 9.416, 4.285], [3.206, 7.817, 8.012], [3.259, 1.236, 0.847], [0.695, 3.021, 4.062], [4.483, 0.094, 8.686], [0.243, 8.295, 9.084], [2.524, 2.36, 5.686], [6.7, 10.217, 7.232], [0.813, 6.36, 0.14], [6.949, 8.054, 6.274], [2.283, 9.49, 1.746], [6.978, 9.054, 4.134], [6.464, 7.952, 0.622], [2.934, 2.236, 8.64], [4.719, 5.985, 1.142], [0.02, 8.939, 3.838], [8.908, 9.823, 5.728], [9.452, 2.421, 2.342], [9.374, 0.938, 8.565], [5.489, 0.899, 2.523], [3.456, 5.085, 7.705], [5.464, 1.901, 6.93], [7.511, 3.074, 5.784], [8.586, 1.169, 0.345], [0.868, 4.07, 1.701], [0.636, 0.393, 5.259], [9.428, 4.757, 3.295], [2.244, 0.209, 7.231], [0.21, 3.12, 9.594], [5.372, 2.746, 4.376], [1.066, 6.304, 7.535], [5.714, 4.339, 9.918], [0.505, 8.645, 6.437], [3.182, 2.444, 3.129], [8.687, 3.413, 8.091], [7.226, 5.418, 7.049], [8.487, 6.74, 4.699], [8.61, 7.93, 2.471], [3.144, 4.249, 0.239], [2.686, 4.727, 4.268], [5.212, 3.419, 1.747]], "Si": [[1.42, 1.316, 6.341], [9.711, 1.094, 1.501], [2.126, 6.244, 4.411], [2.103, 0.174, 0.787], [9.665, 5.627, 4.622], [7.562, 7.013, 7.315], [4.698, 4.43, 0.53], [6.294, 2.065, 5.497], [7.274, 9.659, 5.748], [7.539, 7.962, 10.06], [8.234, 4.165, 6.716], [10.453, 7.551, 10.517], [3.076, 8.666, 2.917], [2.29, 3.158, 4.27], [4.818, 2.323, 2.873], [8.214, 0.463, 9.569], [0.09, 7.587, 7.61], [2.927, 0.672, 8.674], [2.727, 6.457, 7.333], [5.513, 7.226, 1.721], [10.451, 9.618, 5.319], [7.571, 7.585, 3.662], [5.805, 0.68, 7.983], [9.809, 8.989, 2.45], [10.054, 2.456, 8.407], [10.462, 3.604, 2.793]]}}, "run_times": ["melt and quench on the learned potential PET-MAD-S 1.6 (with VASP's single points, to correct its pressure), 5 runs (96 to 102 atoms): 5,143 to 7,327 s each on 4 vCPUs (AMD EPYC).", "r²SCAN+rVV10 relaxation in VASP, 6 runs (96 to 102 atoms): 245 to 696 s each on 16 vCPUs (AMD EPYC, Intel Xeon).", "r²SCAN response to a field in VASP, 4 runs (96 to 102 atoms): 446 to 2,054 s each on 16 vCPUs (AMD EPYC, Intel Xeon).", "r²SCAN response to a field in VASP (again, by damped steps, as the Born charges had missed their sum rule), 2 runs (99 to 102 atoms): 1,324 to 2,171 s each on 16 vCPUs (AMD EPYC).", "r²SCAN+rVV10 force constants in VASP, 4 runs (96 to 102 atoms): 431 to 564 s each on 16 vCPUs (AMD EPYC).", "r²SCAN+rVV10 elastic constants in VASP, 6 runs (96 to 102 atoms): 497 to 1,005 s each on 16 vCPUs (AMD EPYC, Intel Xeon).", "HSE06 levels in VASP, 4 runs (96 to 102 atoms): 65 to 155 s each on 16 vCPUs (AMD EPYC, Intel Xeon).", "r²SCAN optical spectrum in VASP, 4 runs (96 to 102 atoms): 316 to 636 s each on 16 vCPUs (AMD EPYC, Intel Xeon).", "melt and quench on the learned potential PET-MAD-S 1.6 (96 atoms): 3,851 s on 4 vCPUs (Intel Xeon)."]}